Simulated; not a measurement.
{"formula": "Ba7Ca2Mn5O20", "space_group": "R-3m", "property": "Raman spectrum", "method": {"name": "harmonic modes at Γ, from force constants by displacements in r²SCAN+U", "program": "The DFT code, with our own scripts for the modes and their symmetries", "known_error": "In our tests on 11 magnets with a gap, ten of them with a U, half of 62 measured Raman lines were met within 1.2%, and nine in ten within 3.8%."}, "notes": ["Only a few kinds of bond are examined in naming a mode's motion, so it may also stretch others.", "At third order the DFT code takes a magnet only in a GGA without a U, whose gap is usually far too narrow, and the response may then be several times too large.", "The magnetic order has less symmetry than the atoms, and the modes are averaged over its domains, so any splitting that it causes is left out.", "Scattering by magnons is left out.", "The remaining notes are on the crystal's structure and ground state.", "In our tests on oxides, the gap in r²SCAN with a U missed measured ones by 0.5 eV on average, and was about as often too wide as too narrow.", "r²SCAN+U can choose the wrong magnetic order, or give one to a crystal that really has none."], "caution": "Some of these results are doubtful; see the notes after them.", "values": {"lines_allowed_by_symmetry": 29, "strongest_line_cm-1": null, "strongest_line_percent_of_area": null, "strongest_line_efficiency_1e-9_per_cm_per_sr": null, "total_efficiency_1e-9_per_cm_per_sr": null, "lines": [{"frequency_cm-1": 46, "symmetry": "Eg", "kinetic_energy_and_motion": "Ba 59%, O 21%"}, {"frequency_cm-1": 83, "symmetry": "A1g", "kinetic_energy_and_motion": "Ba 98%"}, {"frequency_cm-1": 89, "symmetry": "Eg", "kinetic_energy_and_motion": "Ba 90%"}, {"frequency_cm-1": 101, "symmetry": "A1g", "kinetic_energy_and_motion": "Ba 96%"}, {"frequency_cm-1": 110, "symmetry": "Eg", "kinetic_energy_and_motion": "Ba 96%"}, {"frequency_cm-1": 119, "symmetry": "A1g", "kinetic_energy_and_motion": "Ba 89%"}, {"frequency_cm-1": 126, "symmetry": "Eg", "kinetic_energy_and_motion": "O 68%, Mn 19%"}, {"frequency_cm-1": 129, "symmetry": "Eg", "kinetic_energy_and_motion": "O 38%, Ba 37%, Mn 23%"}, {"frequency_cm-1": 149, "symmetry": "Eg", "kinetic_energy_and_motion": "O 86%; turns MnO₄ groups"}, {"frequency_cm-1": 158, "symmetry": "A1g", "kinetic_energy_and_motion": "Mn 45%, O 34%; shifts MnO₄ groups"}, {"frequency_cm-1": 224, "symmetry": "A1g", "kinetic_energy_and_motion": "Ca 42%, Mn 31%, O 25%"}, {"frequency_cm-1": 229, "symmetry": "Eg", "kinetic_energy_and_motion": "O 86%; bends Mn₃O₁₂ groups"}, {"frequency_cm-1": 267, "symmetry": "Eg", "kinetic_energy_and_motion": "Ca 68%, O 29%"}, {"frequency_cm-1": 310, "symmetry": "Eg", "kinetic_energy_and_motion": "O 97%; bends MnO₄ groups"}, {"frequency_cm-1": 332, "symmetry": "A1g", "kinetic_energy_and_motion": "Mn 40%, Ca 34%, O 23%"}, {"frequency_cm-1": 340, "symmetry": "Eg", "kinetic_energy_and_motion": "O 72%, Mn 27%; bends MnO₄ groups"}, {"frequency_cm-1": 343, "symmetry": "Eg", "kinetic_energy_and_motion": "O 99%; bends Mn₃O₁₂ groups"}, {"frequency_cm-1": 378, "symmetry": "Eg", "kinetic_energy_and_motion": "O 48%, Mn 47%; stretches Mn–O antisymmetrically"}, {"frequency_cm-1": 389, "symmetry": "A1g", "kinetic_energy_and_motion": "O 80%; bends MnO₄ groups"}, {"frequency_cm-1": 421, "symmetry": "Eg", "kinetic_energy_and_motion": "O 92%; bends Mn₃O₁₂ groups"}, {"frequency_cm-1": 443, "symmetry": "A1g", "kinetic_energy_and_motion": "O 89%; bends Mn₃O₁₂ groups"}, {"frequency_cm-1": 528, "symmetry": "Eg", "kinetic_energy_and_motion": "O 96%; stretches Mn–O"}, {"frequency_cm-1": 560, "symmetry": "A1g", "kinetic_energy_and_motion": "O 79%, Mn 20%; stretches Mn–O"}, {"frequency_cm-1": 596, "symmetry": "Eg", "kinetic_energy_and_motion": "O 88%; stretches Mn–O antisymmetrically"}, {"frequency_cm-1": 643, "symmetry": "A1g", "kinetic_energy_and_motion": "O 100%; stretches Mn–O symmetrically"}, {"frequency_cm-1": 747, "symmetry": "A1g", "kinetic_energy_and_motion": "O 89%; stretches Mn–O symmetrically"}, {"frequency_cm-1": 761, "symmetry": "Eg", "kinetic_energy_and_motion": "O 73%, Mn 27%; stretches Mn–O antisymmetrically"}, {"frequency_cm-1": 823, "symmetry": "A1g", "kinetic_energy_and_motion": "O 93%; stretches Mn–O"}, {"frequency_cm-1": 844, "symmetry": "A1g", "kinetic_energy_and_motion": "O 77%, Mn 23%; stretches Mn–O antisymmetrically"}], "optical_modes_by_where_symmetry_allows_them": {"Raman": "13A1g + 16Eg", "infrared": "14A2u + 17Eu", "neither Raman nor infrared": "3A1u + 3A2g"}}, "structure": {"cell": {"a": 5.821, "c": 51.426}, "sites": [["Ba", "3a", 0, 0, 0], ["Ba", "6c", 0, 0, 0.1457], ["Ba", "6c", 0, 0, 0.2269], ["Ba", "6c", 0, 0, 0.3882], ["Ca", "6c", 0, 0, 0.0745], ["Mn", "3b", 0, 0, 0.5], ["Mn", "6c", 0, 0, 0.3029], ["Mn", "6c", 0, 0, 0.4509], ["O", "6c", 0, 0, 0.3351], ["O", "18h", 0.1465, 0.8535, 0.4767], ["O", "18h", 0.1528, 0.8472, 0.5691], ["O", "18h", 0.1578, 0.8422, 0.7089]], "relaxed_in": "r²SCAN+U (U = 1.7 eV on Mn)", "starting_structure": "a calculated one from the Materials Project"}, "ground_state": {"method": "r²SCAN+U", "program": "dft", "energy_above_hull_meV_per_atom": 0, "magnetic_order": "antiferromagnetic"}, "notes_on_the_results": {"notes": ["The run for the Raman lines' strengths gave no result.", "The lowest frequency is too near zero to tell whether the crystal would distort, since for such a vibration a real one under 60 cm⁻¹ can't be told from an imaginary one.", "An imaginary mode, Eu at 29i cm⁻¹, isn't Raman-active, and so isn't among the lines.", "Its harmonic spectrum, by frozen waves, has a mode of 29i cm⁻¹ at Γ, so the crystal may distort at 0 K, and all of this is for the undistorted structure."]}, "run_times": {"this_property": ["r²SCAN+U finite-difference Γ-point phonons with their ground state (68 atoms, 18 k-points, spin-polarised): 81 min on 16 vCPUs (AMD EPYC).", "PBEsol single point (68 atoms, 12 k-points, spin-polarised): 26 s on 16 vCPUs (AMD EPYC).", "PBEsol DFPT Raman tensors and χ⁽²⁾ with their ground state, stopped by an error (68 atoms, 24 k-points, spin-polarised): 55 min on 32 vCPUs (AMD EPYC).", "Together these used 51 vCPU-hours."]}}